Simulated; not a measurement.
{"formula": "BaCaTiO4", "space_group": "P2_1/m", "property": "elastic stiffness", "method": {"name": "r²SCAN, from the stresses under strains of about 1% with the atoms relaxed, at 0 K", "program": "dft", "known_error": "In our tests of r²SCAN on semiconductors and insulators without moments, the bulk modulus was typically 6% from the measured one (167 crystals), and the shear modulus 4%, mostly too high (57)."}, "notes": ["The constants are the independent ones, in Voigt's notation, with x along a and y in the plane of a and b.", "The remaining notes are on the crystal's structure and ground state.", "In a wide-gap oxide of Ti, V, Nb, Ta, Mo or W, the gap in r²SCAN is typically 0 to 15% below the measured edge of absorption, by our tests."], "caution": "Some of these results are doubtful; see the notes after them.", "structure": {"cell": {"a": 5.854, "b": 5.942, "c": 7.116, "beta": 108.02}, "sites": [["Ba", "2e", 0.2229, 0.25, 0.4374], ["Ca", "2e", 0.3132, 0.25, 0.9643], ["Ti", "2e", 0.7648, 0.25, 0.831], ["O", "2e", 0.9528, 0.25, 0.6696], ["O", "2e", 0.9672, 0.25, 0.0759], ["O", "4f", 0.4497, 0.5173, 0.2122]], "relaxed_in": "r²SCAN", "starting_structure": "a calculated one from the Alexandria database"}, "values": {"bulk_modulus_GPa": null, "shear_modulus_GPa": null, "young_modulus_GPa": null, "poisson_ratio": null, "elastically_stable": false, "elastic_constants_GPa": {"C11": 129, "C12": 24.5, "C13": 55.0, "C22": 78.3, "C23": 33.1, "C33": 150, "C44": 6.5, "C55": 34.4, "C66": 11.0, "C15": -18.7, "C25": -4.4, "C35": -7.2, "C46": -9.4}, "density_g_per_cm3": 4.08}, "ground_state": {"method": "r²SCAN", "program": "dft", "energy_above_hull_meV_per_atom": 98, "magnetic_order": "none"}, "notes_on_the_results": {"notes": ["The crystal is mechanically unstable, and has no moduli: a strain in the proportions ε₄ = 1, ε₆ = 0.8 lowers its energy. That strain's stiffness is so near zero that a small error could reverse this."]}, "run_times": {"this_property": ["r²SCAN relaxation in a fixed cell for the elastic constants, 9 runs (14 atoms, 80 k-points): from 6 s (3 steps) to 15 s (5 steps) on 16 vCPUs (AMD EPYC), summing to 1.7 min."]}}